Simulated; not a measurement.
{"formula": "Gd2TeI2", "space_group": "R-3m", "property": "plasma frequency and Fermi velocity", "method": {"name": "r²SCAN+rVV10", "program": "The DFT code and BoltzTraP2 26.3.1", "known_error": "In our tests on 28 metals, its plasma frequencies missed the measured ones by 13% in the median and were mostly too high, most of all in the magnets Fe and FeSn, at 1.7 and 2.6 times the measured."}, "notes": ["BoltzTraP2 interpolated the bands from 9492 irreducible k-points. The sums over the Fermi surface are at 300 K, without spin–orbit coupling, averaged over magnetic domains. The plasma frequency is Drude's, unscreened. All electrons are taken to have one mean free path λ, which isn't calculated. Correlations that make electrons heavier are left out.", "These are the figures of the magnetic order that is given, and can change much with that order.", "The remaining notes are on the crystal's structure and ground state.", "Without a U, r²SCAN+rVV10 can turn an insulating oxide or halide with moments into a metal."], "caution": "The crystal's structure or ground state is in some doubt; see the notes after the results.", "structure": {"cell": {"a": 4.353, "c": 31.782}, "sites": [["Gd", "6c", 0, 0, 0.386], ["Te", "3a", 0, 0, 0], ["I", "6c", 0, 0, 0.2196]], "relaxed_in": "r²SCAN+rVV10", "starting_structure": "a calculated one from the Alexandria database"}, "values": {"plasma_frequency_eV": 1.51, "rms_fermi_velocity_1e5_m_per_s": 3.07, "resistivity_times_mean_free_path_1e-16_ohm_m2": 77.6, "lowest_plasma_frequency_eV": 0.23, "highest_plasma_frequency_eV": 1.84, "resistivity_times_mean_free_path_along_best_axis_1e-16_ohm_m2": 52.2, "resistivity_times_mean_free_path_along_worst_axis_1e-16_ohm_m2": null}, "ground_state": {"method": "r²SCAN+rVV10", "program": "dft", "energy_above_hull_meV_per_atom": 35, "magnetic_order": "antiferromagnetic"}, "notes_on_the_results": {"notes": ["The plasma frequency is 1.84 eV in the ab plane and 0.23 along c, with a root mean square of 1.51. On their own k-mesh, these sums have 0.32 states per eV and atom at the Fermi level.", "The resistivity times λ is 52.2 × 10⁻¹⁶ Ω m² in the ab plane and 2800 along c, with a harmonic mean of 77.6. A product of over 999 isn't given as a value, since it is only rough, and the k-mesh's noise can make it far too low.", "The remaining notes are on the crystal's structure and ground state.", "In its magnetic order, a distortion strains the crystal by up to 1.9% and shifts atoms by up to 0.02 Å, which is averaged out in the structure that is given.", "r²SCAN+rVV10 can choose the wrong magnetic order in a metal."]}, "run_times": {"this_property": ["r²SCAN+rVV10 single point with band energies, 24 runs (10 atoms, 280 k-points, spin-polarised): from 26 s (bands at 180 k-points) to 2.7 min (bands at 949 k-points) on 16 vCPUs, summing to 36 min.", "BoltzTraP2, band interpolation and Boltzmann transport, 4 runs (10 atoms, 8 bands): from 4 s (70 irreducible k-points) to 10 s (1,199 irreducible k-points) on 4 vCPUs (AMD EPYC), summing to 22 s.", "BoltzTraP2, band interpolation and Boltzmann transport, 2 runs (10 atoms, 8 bands): 43 s (3,384 irreducible k-points) and 5.2 min (9,492 irreducible k-points) on 32 vCPUs (AMD EPYC).", "Together these used 13 vCPU-hours."]}}